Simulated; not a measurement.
{"formula": "La2Ag3Zn2", "space_group": "Cmcm", "property": "relaxed structure and formation energy", "method": {"name": "r²SCAN", "program": "dft", "known_error": "On alloys and other crystals with few anions or none in our tests, it missed measured formation enthalpies by 0.05 eV per atom and volumes by 1.5% on average. Its competing phases and elements may have used any of our builds. Put on one zero, their energies agreed within 0.13 meV per atom in nine of ten, but about one magnetic run in fifty ended in another state."}, "notes": ["A learned potential took the relaxation's first steps, and DFT finished it. No distortion of lower symmetry was looked for, except any that an order of spins or orbitals brings, so the crystal may be unstable against one.", "The hull is built from a list of measured and predicted phases of these elements, in the same method. Most of those were relaxed by a learned potential and then loosely by DFT, which in a few left the potential's cell as it was.", "In our tests the cohesive energies of 22 transition metals missed by 0.4 eV per atom on average, and a compound carries its elements' errors in proportion.", "The states at the Fermi level are averaged over about 0.1 eV.", "A label such as La1 counts that element's sites, in the structure's order.", "The formation energy is relative to double hcp La, fcc Ag and hcp Zn.", "Our list of phases has no other structure of this formula, so none was compared."], "values": {"formation_energy_eV_per_atom": -0.274, "energy_above_hull_meV_per_atom": 52, "cohesive_energy_eV_per_atom": 3.05, "band_gap_eV": 0.0, "states_at_fermi_level_per_eV_per_atom": 0.71, "unenhanced_sommerfeld_coefficient_mJ_per_K2_per_mol_of_atoms": 1.67, "density_g_per_cm3": 7.53, "volume_Å3_per_atom": 23.05, "magnetic_order": "none", "dimensions_of_bonding": 3, "is_polar": false, "nearest_neighbours_Å": {"Ag–Zn": 2.67, "La–Ag": 3.15}, "neighbours": {"La1": "9 Ag (4 at 3.20, 1 at 3.21 and 4 at 3.60 Å) and 4 Zn at 3.63 Å", "La2": "6 Ag (2 at 3.15 and 4 at 3.26 Å) and 6 Zn (2 at 3.22 and 4 at 3.25 Å)", "Ag1": "6 Zn (4 at 2.68 and 2 at 2.89 Å) and 3 La (2 at 3.15 and 1 at 3.21 Å)", "Ag2": "1 Zn at 2.67 Å, 2 Ag at 2.70 and 2.73 Å and 6 La (2 at 3.20, 2 at 3.26 and 2 at 3.60 Å)", "Zn": "4 Ag (1 at 2.67, 2 at 2.68 and 1 at 2.89 Å), 1 Zn at 2.70 Å and 5 La (1 at 3.22, 2 at 3.25 and 2 at 3.63 Å) [2 more Zn at 3.40 Å]"}, "lowest_mixture_of_other_formulas": [{"formula": "LaAgZn", "space_group": "Imm2", "share_of_atoms": 0.61, "formation_energy_eV_per_atom": -0.352, "structure_is_by_analogy": true}, {"formula": "La14Ag51", "space_group": "P-6", "share_of_atoms": 0.287, "formation_energy_eV_per_atom": -0.253, "structure_is_from": "the Materials Project"}, {"formula": "LaZn4", "space_group": "Cmcm", "share_of_atoms": 0.103, "formation_energy_eV_per_atom": -0.372, "structure_is_from": "the Materials Project"}], "energy_above_that_mixture_meV_per_atom": 52}, "structure": {"cell": {"a": 4.423, "b": 19.833, "c": 7.359}, "sites": [["La", "4c", 0, 0.0619, 0.25], ["La", "4c", 0, 0.837, 0.25], ["Ag", "4c", 0, 0.2238, 0.25], ["Ag", "8f", 0, 0.4362, 0.0642], ["Zn", "8f", 0, 0.3103, 0.5663]], "relaxed_in": "r²SCAN", "before_relaxation": {"source": "a calculated one from the Alexandria database", "space_group": "Cmcm", "cell": {"a": 4.346, "b": 20.112, "c": 7.548}, "sites": [["La", "4c", 0, 0.0594, 0.25], ["La", "4c", 0, 0.8372, 0.25], ["Ag", "4c", 0, 0.2233, 0.25], ["Ag", "8f", 0, 0.4366, 0.0656], ["Zn", "8f", 0, 0.3113, 0.5622]]}}, "notes_on_the_results": {"notes": ["No lower state came from starting with parallel or opposed spins."]}, "run_times": {"relaxation_and_ground_state": ["The learned potential PET-MAD, first guess at the structure, which DFT may not use (14 atoms): 14 s on 4 vCPUs (AMD EPYC).", "r²SCAN single point, 3 runs (14 atoms): from 28 s (144 k-points, light settings) to 35 s (135 k-points, light settings) on 4 vCPUs (Intel Xeon), summing to 93 s.", "r²SCAN single point, 9 runs: from 7 s (14 atoms, 135 k-points, spin-polarised, light settings) to 70 s (28 atoms, 72 k-points, spin-polarised, light settings) on 16 vCPUs, summing to 4.3 min.", "r²SCAN relaxation (14 atoms, 120 k-points, 7 steps): 20 s on 16 vCPUs (Intel Xeon).", "r²SCAN single point with band energies (14 atoms, 162 k-points, bands at 152 k-points): 13 s on 16 vCPUs (AMD EPYC).", "Together these used 84 vCPU-minutes."]}}